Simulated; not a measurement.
{"formula": "CdCr2Se4", "space_group": "Fd-3m", "property": "relaxed structure and ground state", "method": {"name": "PBE", "program": "VASP 6.6.1", "in_general": "The crystal is relaxed with density functional theory in VASP, a plane-wave PAW code, using PBE, a GGA functional, with spin. DFT starts from a learned potential's guess (PET-MAD or PET-OMat) where that lies near the starting structure, and from the starting structure too where the guess goes far. A few collinear magnetic orders are tried wherever a moment survives, and the relaxation keeps the starting symmetry unless such an order lowers it. All this is at 0 K, for perfectly ordered crystals, without zero-point energy, spin–orbit coupling, a Hubbard U or long-range dispersion forces. VASP gives the energies, forces and stresses, and our own optimiser moves the atoms and the cell, with the stress corrected for the finite cutoff."}, "values": {"volume_Å3_per_atom": 22.89, "density_g_per_cm3": 5.52, "formation_energy_eV_per_atom": -0.563, "band_gap_eV": 0.39, "least_direct_gap_eV": 0.49, "magnetic_order": "ferromagnetic", "net_spin_moment_μB_per_formula_unit": 6.0, "largest_atomic_spin_moment_μB": 2.86}, "structure": {"origin_choice": 2, "cell": {"a": 10.863}, "sites": [["Cd", "8a", 0.125, 0.125, 0.125], ["Cr", "16d", 0.5, 0.5, 0.5], ["Se", "32e", 0.2656, 0.2656, 0.2656]], "relaxed_in": "PBE", "starting_structure": "a measured one from the Crystallography Open Database", "before_relaxation": {"space_group": "Fd-3m", "origin_choice": 2, "cell": {"a": 10.74}, "sites": [["Cd", "8a", 0.125, 0.125, 0.125], ["Cr", "16d", 0.5, 0.5, 0.5], ["Se", "32e", 0.2644, 0.2644, 0.2644]]}}, "measured": ["Measured at an unlisted temperature: a = 10.740 Å (Raccah et al., Journal of Applied Physics, 1966; COD 9012053). The relaxed volume is 3.5% larger. In the measured cell, the relaxed fractional coordinates put every atom within 0.03 Å of its measured place."], "notes_on_the_results": {"notes": ["Relaxed CdCr₂Se₄: space group Fd-3m, 14 atoms in the primitive cell, 22.89 Å³ per atom, 5.52 g/cm³", "Neighbours: Cd has 4 Se at 2.64 Å [CdSe₄ tetrahedron]. Cr has 6 Se at 2.56 Å [CrSe₆ octahedron, angles 82 to 98°]. Se has 3 Cr at 2.56 Å and 1 Cd at 2.64 Å. The shortest Cr–Cr distance is 3.84 Å.", "Formation energy: −0.563 eV per atom, from hcp Cd (space group P6_3/mmc), antiferromagnetic bcc Cr (space group Im-3m) and trigonal Se (space group P3_121).", "Magnetism: ferromagnetic, with a net moment of 6.00 μB per formula unit (μ₀M = 0.436 T). The moments within atomic spheres, whose radii are about 0.4 of each atom's shortest bond and so grow with it, are Cr 2.86, Se −0.08 μB.", "This is the lowest state found from six collinear starts. On the structure relaxed from parallel spins, rougher runs with fewer k-points give the states these energies in meV per Cr, by the share of Cr–Cr pairs that are opposed: parallel, 0; 1/4 at 3.84 Å and half at 6.65 Å, +14.3; 1/3 at 3.84 Å and 2/3 at 6.65 Å, +18.1; 2/3 at 3.84 Å and 1/3 at 6.65 Å, +47. With each relaxed and with the full k-points, the best other state lies 14.3 meV per Cr higher. The gap depends on that small lead: on the k-points of the final runs in PBE, the opposed order at +14.3 meV per Cr has a gap about 0.5 eV wider than this one's. The list leaves out further states, from +59 up.", "Band gap (PBE): 0.39 eV, from the top of the valence bands at a point near k = (0.38, 0.29, 0) in the majority spin to the bottom of the conduction bands at Γ in the other. At their nearest, the two edges' k-points lie 0.28 Å⁻¹ apart. The least direct gap within one spin is 0.49 eV, at Γ. Here k is in the reciprocal axes of the conventional cell."]}, "run_times": {"this_calculation": ["VASP, PBE single point, 6 runs (14 atoms): from 28 s (3×3×3 k-mesh, light settings) to 2.3 min (4×4×4 k-mesh, spin-polarised) on 16 vCPUs, summing to 6.0 min.", "VASP, PBE single point, 4 runs (28 atoms, spin-polarised): from 2.4 min (16 k-points, light settings) to 6.3 min (32 k-points) on 32 vCPUs (AMD EPYC), summing to 16 min.", "The learned potential PET-OMat, finite-difference Hessian to precondition DFT's relaxation, 2 runs: 9 s (14 atoms) and 11 s (28 atoms) on 4 vCPUs (Intel Xeon).", "VASP, PBE relaxation (14 atoms, 3×3×3 k-mesh, spin-polarised, 3 steps): 1.7 min on 16 vCPUs (Intel Xeon).", "VASP, PBE relaxation (28 atoms, 25 k-points, spin-polarised, 2 steps): 6.9 min on 32 vCPUs (AMD EPYC).", "VASP, PBE single point with band energies (14 atoms, 4×4×4 k-mesh, bands at 42 k-points, spin-polarised): 6.4 min on 16 vCPUs (AMD EPYC).", "Together these used 16 vCPU-hours."]}}